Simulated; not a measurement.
{"material": "amorphous Hf₀.₇Al₀.₃O₁.₃₅N₀.₃₄ on InP", "family": "amorphous insulators on silicon, germanium and other cubic channels", "design": {"channel": "InP", "host": "Hf", "guest": "Al", "share": 0.3, "nitrogen": 0.2}, "what": "one cell of amorphous Hf₀.₇Al₀.₃O₁.₃₅N₀.₃₄", "formula": "Al12Hf28N14O53", "method": "Quenched from the melt with the learned potential PET-MAD, which also gave the vibrations, and relaxed with its cell in r²SCAN (our DFT code). The gap with vibrations is from one snapshot, so its difference from the gap at rest is noisy. A gap is at Γ. It passes over one filled level for every 20 anions, and up to as many empty ones that are spread over fewer than ten atoms. The optical permittivity is from r²SCAN in VASP.", "check_against_measurements": {"summary": "This method failed its check, against internal photoemission from one group on 12 channels and photoemission from seven groups on silicon. Between channels, a change in the insulator's conduction edge over the channel's valence edge was 0.68 eV off (root mean square), where 0.5 was allowed and predicting no change gives 0.70. A change of insulator was 0.69 eV off for electrons, against 0.64, and 0.87 for holes, against 0.92. Without silica, both were about twice as far off as predicting no change. Against internal photoemission, the conduction edges of insulators other than silica lay 0.5 eV too low on silicon, on average, and 0.5 eV too high on germanium. Barriers for holes were 0.7 eV too high on average, and Al₂O₃'s and HfO₂'s on silicon 0.9 to 2.3 eV too high. Nine of the alloy channels weren't compared, SiGe among them. The channel's gap, which the barrier for electrons subtracts, is unchecked, as are the density, the permittivity and the bonds.", "properties": {}}, "caveats": ["By our own rule, a cell is partly crystallised if its cations' strongest Bragg peak is over half a perfect crystal's. Glassy ones have 0.15 to 0.4 of it, and some lie between.", "The hybrid's gaps of these glasses can miss those of real films by about 2 eV either way. Silica's is 9.9 eV against a measured 8.9 (Afanas'ev and Stesmans, 2000)."], "quench_ps": 13.8, "partly_crystallised": false, "density_g_cm3": 7.418, "optical_permittivity_zz": 4.1, "gap_ev": {"r2scan": 3.547, "hse06": 4.265, "dielectric_dependent_pbe0": 4.969, "dielectric_dependent_pbe0_with_vibrations": 5.054}, "cations": {"Al": {"anions_around": 4.25, "median_bond_angstrom": 1.811}, "Hf": {"anions_around": 6.0, "median_bond_angstrom": 2.117}}, "largest_force_left_ev_angstrom": 0.059, "structure_from_learned_potential": {"lattice_angstrom": [[11.281, 0.0, 0.0], [0.0, 11.281, 0.0], [0.0, 0.0, 11.281]], "sites_fractional": [["O", 0.784, 0.836, 0.3855], ["O", 0.9913, 0.2658, 0.0646], ["O", 0.4519, 0.6624, 0.4751], ["O", 0.5008, 0.937, 0.7519], ["N", 0.2523, 0.6802, 0.2901], ["O", 0.5612, 0.5952, 0.0117], ["Hf", 0.5176, 0.1106, 0.7094], ["Hf", 0.8738, 0.6157, 0.8999], ["Hf", 0.6186, 0.6239, 0.5257], ["O", 0.799, 0.5592, 0.1466], ["Hf", 0.2431, 0.9897, 0.0584], ["O", 0.4896, 0.9241, 0.348], ["N", 0.0461, 0.6472, 0.9826], ["Hf", 0.4688, 0.9844, 0.9258], ["Hf", 0.308, 0.5702, 0.8817], ["O", 0.5857, 0.1239, 0.9496], ["Al", 0.5801, 0.7143, 0.9087], ["Hf", 0.5718, 0.0795, 0.3986], ["O", 0.4153, 0.9728, 0.1035], ["O", 0.8585, 0.9669, 0.678], ["Al", 0.796, 0.0637, 0.1109], ["Al", 0.1114, 0.4186, 0.3157], ["Hf", 0.3211, 0.2824, 0.9395], ["O", 0.9626, 0.6236, 0.7516], ["N", 0.2956, 0.9246, 0.8897], ["N", 0.9802, 0.9464, 0.4483], ["Hf", 0.3538, 0.7967, 0.3871], ["O", 0.196, 0.3453, 0.139], ["O", 0.9864, 0.7626, 0.2518], ["N", 0.6519, 0.0397, 0.1943], ["Al", 0.9382, 0.2978, 0.4119], ["O", 0.0073, 0.4389, 0.4359], ["O", 0.9214, 0.2083, 0.5523], ["O", 0.7417, 0.0585, 0.4609], ["Hf", 0.5777, 0.2108, 0.1297], ["N", 0.4592, 0.6742, 0.8082], ["Al", 0.2325, 0.0736, 0.803], ["N", 0.4102, 0.2597, 0.0995], ["O", 0.5846, 0.2973, 0.7605], ["Al", 0.1033, 0.217, 0.1687], ["N", 0.2007, 0.4189, 0.8964], ["O", 0.8916, 0.2345, 0.8066], ["O", 0.7024, 0.3866, 0.9357], ["Hf", 0.1434, 0.9097, 0.5462], ["Hf", 0.5308, 0.3412, 0.5864], ["Al", 0.808, 0.1004, 0.601], ["Al", 0.8753, 0.942, 0.8351], ["O", 0.4295, 0.4284, 0.8913], ["O", 0.2153, 0.9152, 0.3783], ["O", 0.3714, 0.4182, 0.6143], ["Hf", 0.8714, 0.8183, 0.5547], ["O", 0.8723, 0.7966, 0.8788], ["Hf", 0.1162, 0.6869, 0.1558], ["Hf", 0.5862, 0.4816, 0.8358], ["O", 0.5617, 0.2303, 0.3095], ["O", 0.6978, 0.7533, 0.1885], ["O", 0.1882, 0.5794, 0.5322], ["O", 0.5796, 0.8507, 0.9866], ["N", 0.9072, 0.0235, 0.2172], ["O", 0.1391, 0.863, 0.1174], ["O", 0.1617, 0.0773, 0.203], ["O", 0.4344, 0.4955, 0.2037], ["Hf", 0.6103, 0.583, 0.1765], ["Al", 0.8396, 0.9816, 0.3585], ["O", 0.6992, 0.3122, 0.512], ["O", 0.3023, 0.8109, 0.5602], ["O", 0.0379, 0.7998, 0.6415], ["O", 0.6086, 0.5023, 0.6541], ["Hf", 0.8297, 0.6837, 0.3016], ["O", 0.7022, 0.6301, 0.8502], ["Al", 0.3433, 0.3664, 0.2031], ["Hf", 0.0144, 0.1415, 0.9146], ["O", 0.6437, 0.3903, 0.1681], ["O", 0.0325, 0.9629, 0.8632], ["Hf", 0.5688, 0.8802, 0.1755], ["O", 0.701, 0.118, 0.7154], ["N", 0.6928, 0.5689, 0.3657], ["O", 0.7586, 0.2148, 0.0664], ["O", 0.5087, 0.4337, 0.434], ["Hf", 0.0698, 0.7675, 0.832], ["O", 0.9136, 0.4486, 0.9635], ["N", 0.2195, 0.694, 0.783], ["Hf", 0.3377, 0.5124, 0.4752], ["O", 0.0582, 0.2663, 0.3117], ["Hf", 0.6686, 0.3823, 0.3588], ["O", 0.7105, 0.7511, 0.595], ["O", 0.2225, 0.9983, 0.6671], ["O", 0.9141, 0.6609, 0.4758], ["O", 0.0609, 0.5151, 0.2001], ["O", 0.1006, 0.1747, 0.7585], ["Hf", 0.0831, 0.4537, 0.0185], ["Hf", 0.3522, 0.8069, 0.7396], ["Hf", 0.8206, 0.3819, 0.1059], ["Al", 0.9942, 0.265, 0.6871], ["O", 0.8333, 0.3284, 0.2943], ["Al", 0.359, 0.6286, 0.1835], ["N", 0.4947, 0.1556, 0.5426], ["O", 0.0194, 0.4095, 0.6669], ["O", 0.8333, 0.0488, 0.9471], ["O", 0.2783, 0.6241, 0.0517], ["O", 0.4778, 0.7224, 0.2176], ["Hf", 0.0271, 0.5575, 0.5834], ["Hf", 0.7211, 0.2192, 0.8702], ["O", 0.2676, 0.4041, 0.3449], ["Hf", 0.06, 0.94, 0.2727], ["N", 0.185, 0.1396, 0.9716], ["N", 0.378, 0.1522, 0.8205]]}, "structure_after_r2scan": {"lattice_angstrom": [[11.517, 0.139, -0.298], [0.139, 11.35, 0.012], [-0.298, 0.012, 10.909]], "sites_fractional": [["O", 0.7864, 0.8278, 0.4037], ["O", 0.989, 0.2809, 0.0619], ["O", 0.4582, 0.6678, 0.4847], ["O", 0.4849, 0.9379, 0.7601], ["N", 0.2588, 0.6694, 0.2994], ["O", 0.5664, 0.5897, 0.0165], ["Hf", 0.5097, 0.1098, 0.7111], ["Hf", 0.8812, 0.6277, 0.8649], ["Hf", 0.6248, 0.6185, 0.5362], ["O", 0.7999, 0.5566, 0.1602], ["Hf", 0.2254, 0.9874, 0.0528], ["O", 0.487, 0.9241, 0.3518], ["N", 0.0483, 0.6418, 0.9706], ["Hf", 0.4542, 0.9961, 0.9339], ["Hf", 0.304, 0.5632, 0.882], ["O", 0.5787, 0.1226, 0.942], ["Al", 0.5808, 0.7132, 0.9159], ["Hf", 0.5691, 0.0798, 0.395], ["O", 0.3926, 0.9605, 0.103], ["O", 0.8567, 0.9796, 0.6682], ["Al", 0.7779, 0.0569, 0.1064], ["Al", 0.1292, 0.4062, 0.3037], ["Hf", 0.3166, 0.2832, 0.9394], ["O", 0.9352, 0.6375, 0.6978], ["N", 0.2683, 0.9335, 0.8719], ["N", 0.984, 0.9351, 0.4443], ["Hf", 0.3532, 0.8011, 0.3888], ["O", 0.2009, 0.3505, 0.1462], ["O", 0.9845, 0.7553, 0.2379], ["N", 0.6316, 0.0409, 0.185], ["Al", 0.9617, 0.2878, 0.4007], ["O", 0.0314, 0.4268, 0.43], ["O", 0.928, 0.2069, 0.5392], ["O", 0.7365, 0.0581, 0.4545], ["Hf", 0.5812, 0.2213, 0.131], ["N", 0.4622, 0.6617, 0.809], ["Al", 0.2277, 0.0806, 0.7751], ["N", 0.4117, 0.2575, 0.1046], ["O", 0.5739, 0.2909, 0.7658], ["Al", 0.1176, 0.2139, 0.1529], ["N", 0.1977, 0.4207, 0.8927], ["O", 0.8815, 0.2275, 0.7912], ["O", 0.7002, 0.382, 0.9397], ["Hf", 0.1416, 0.9138, 0.5419], ["Hf", 0.5357, 0.338, 0.586], ["Al", 0.793, 0.1246, 0.5949], ["Al", 0.8776, 0.9545, 0.8286], ["O", 0.4281, 0.4241, 0.8975], ["O", 0.2077, 0.903, 0.3656], ["O", 0.3878, 0.4235, 0.6183], ["Hf", 0.8841, 0.8008, 0.5834], ["O", 0.8978, 0.8054, 0.8577], ["Hf", 0.1182, 0.6797, 0.1565], ["Hf", 0.5781, 0.4839, 0.8443], ["O", 0.5758, 0.2363, 0.3146], ["O", 0.6897, 0.7504, 0.1978], ["O", 0.2011, 0.5734, 0.5478], ["O", 0.5613, 0.8502, 0.9896], ["N", 0.884, 0.0057, 0.2188], ["O", 0.1303, 0.8471, 0.0824], ["O", 0.1322, 0.0619, 0.192], ["O", 0.4387, 0.4931, 0.2072], ["Hf", 0.6113, 0.5809, 0.1909], ["Al", 0.8369, 0.9696, 0.3713], ["O", 0.7093, 0.2863, 0.5301], ["O", 0.3034, 0.8156, 0.5653], ["O", 0.0536, 0.832, 0.6733], ["O", 0.6232, 0.4931, 0.6653], ["Hf", 0.8351, 0.6819, 0.3076], ["O", 0.707, 0.6406, 0.8637], ["Al", 0.3511, 0.3664, 0.209], ["Hf", 0.0145, 0.1565, 0.9169], ["O", 0.6499, 0.3941, 0.177], ["O", 0.0261, 0.9851, 0.8861], ["Hf", 0.5615, 0.8753, 0.1821], ["O", 0.6881, 0.111, 0.713], ["N", 0.7091, 0.5633, 0.3818], ["O", 0.7579, 0.2131, 0.0709], ["O", 0.529, 0.4423, 0.4377], ["Hf", 0.0973, 0.7984, 0.8654], ["O", 0.9042, 0.4634, 0.9511], ["N", 0.2224, 0.7005, 0.7928], ["Hf", 0.345, 0.5224, 0.4764], ["O", 0.0755, 0.2571, 0.3026], ["Hf", 0.6898, 0.3757, 0.372], ["O", 0.7239, 0.7375, 0.6091], ["O", 0.2132, 0.0433, 0.6219], ["O", 0.9403, 0.6645, 0.4665], ["O", 0.0651, 0.5132, 0.1954], ["O", 0.0987, 0.1829, 0.7621], ["Hf", 0.075, 0.4569, 0.0089], ["Hf", 0.3554, 0.7979, 0.7439], ["Hf", 0.8191, 0.3897, 0.0981], ["Al", 0.9875, 0.2655, 0.6802], ["O", 0.8433, 0.3262, 0.2979], ["Al", 0.3613, 0.6248, 0.1888], ["N", 0.4908, 0.1576, 0.538], ["O", 0.0087, 0.4109, 0.6761], ["O", 0.8142, 0.047, 0.9412], ["O", 0.2773, 0.6216, 0.0531], ["O", 0.4742, 0.7204, 0.2219], ["Hf", 0.0386, 0.5447, 0.5736], ["Hf", 0.7171, 0.2116, 0.8695], ["O", 0.2817, 0.401, 0.3527], ["Hf", 0.0401, 0.9291, 0.2646], ["N", 0.1809, 0.1593, 0.9927], ["N", 0.368, 0.1493, 0.8225]]}, "run_times": ["r²SCAN and HSE06 on the channel's crystal in our DFT code (8 atoms): 28 s on 16 vCPUs (AMD EPYC).", "melt, quench and vibrations of the glass with PET-MAD, 6 runs (107 atoms): 1,385 to 3,462 s each on 4 vCPUs (AMD EPYC, Intel Xeon).", "r²SCAN relaxation of the glass in our DFT code, 6 runs (107 atoms): 176 to 462 s each on 16 vCPUs (AMD EPYC, Intel Xeon).", "levels of the glass in our DFT code, once with HSE06 and twice with dielectric-dependent PBE0, 6 runs (107 atoms): 370 to 725 s each on 16 vCPUs (AMD EPYC, Intel Xeon).", "melt and quench of the insulator on the channel with PET-MAD, 10 runs (249 atoms): 1,075 to 2,695 s each on 16 vCPUs (AMD EPYC, Intel Xeon).", "r²SCAN relaxation of the stack in our DFT code, 10 runs (249 atoms): 349 to 928 s each on 16 vCPUs (AMD EPYC, Intel Xeon)."]}